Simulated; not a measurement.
{"formula": "Rb2FeCl4", "space_group": "I4/mmm", "property": "orbital make-up of the electronic states", "method": {"name": "r²SCAN+U+rVV10 (U = 2.5 eV on Fe), with Löwdin's projections of the states", "program": "our DFT code", "known_error": "In our tests on eleven compounds of Cr to Ni, VASP's U, which acts on other orbitals than our DFT code's, gave the d states 1 to 9 points more of the valence edge, in one made the lowest empty state another band's, and moved the d states' centre up by up to 0.4 eV and the anion's p down by up to 0.6 in the five where those were compared, while another choice of orbitals often changes a share by 10 to 60% of itself."}, "notes": ["Our DFT code projects the states on free atoms' orbitals, made orthogonal by Löwdin's method, and our own script averages over energy, so counts and shares are approximate.", "A shell's centre is the mean energy of the middle 80% of its filled states, over all its element's atoms, and its marks are the means around their 10% and 90% points. Its count includes its share of the bonds, so a formally empty shell has one too.", "Energies are from the valence-band top, and states are counted down to −12 eV, or −17 for Rb 4p and Cl 3p. A shell may have gaps between its marks, so its centre is a mean and needn't be a level. Weight in a distant band can pull a mark far out, and the centre too.", "The U lowers the filled states of the shell that it acts on and raises the empty ones, so these figures depend on its size.", "The shares of the highest filled and the lowest empty state are means over any states that are degenerate with them. Those within 0.3 eV can differ, since a flatter band nearby can outweigh that state.", "The rest of the states lies in shells that aren't named, such as most elements' outer s, or in no orbital, as between the atoms. Most metals' empty p shells aren't projected on, so their neighbours' counts and shares take in part of that weight.", "These states are calculated without spin–orbit coupling, which would split Rb 4p.", "The remaining notes are on the crystal's structure and ground state.", "In our tests on five chlorides and bromides, the gap in r²SCAN with a U was up to 1.5 eV too narrow.", "r²SCAN+U+rVV10 can choose the wrong magnetic order, or give one to a crystal that really has none."], "caution": "The crystal's structure or ground state is in some doubt; see the notes after the results.", "structure": {"cell": {"a": 4.991, "c": 15.836}, "sites": [["Rb", "4e", 0, 0, 0.3602], ["Fe", "2a", 0, 0, 0], ["Cl", "4c", 0, 0.5, 0], ["Cl", "4e", 0, 0, 0.1553]], "relaxed_in": "r²SCAN+U+rVV10 (U = 2.5 eV on Fe)", "starting_structure": "a calculated one from the Alexandria database"}, "values": {"filled_shells": {"Rb 4p": {"electrons_per_atom": 6.0, "centre_eV": -9.64, "lower_mark_eV": -9.7, "upper_mark_eV": -9.6}, "Fe 3d": {"electrons_per_atom": 6.2, "centre_eV": -3.52, "lower_mark_eV": -5.2, "upper_mark_eV": -0.4}, "Cl 3p": {"electrons_per_atom": 5.7, "centre_eV": -2.29, "lower_mark_eV": -4.2, "upper_mark_eV": -1.3}}, "shares_within_0.3_eV_of_the_valence_band_top_percent": {"Fe 3d": 84, "Cl 3p": 15, "the rest": 1}, "shares_within_0.3_eV_of_the_conduction_band_bottom_percent": {"Fe 3d": 89, "Cl 3p": 6, "the rest": 5}, "shares_of_the_highest_filled_state_percent": {"Fe 3d": 81, "Cl 3p": 19}, "shares_of_the_lowest_empty_state_percent": {"Fe 3d": 74, "Cl 3p": 9, "the rest": 17}}, "ground_state": {"method": "r²SCAN+U+rVV10", "program": "our DFT code", "energy_above_hull_meV_per_atom": 0, "magnetic_order": "antiferromagnetic"}, "notes_on_the_results": {"notes": ["The highest energy at which Rb 4p holds most of the states is −9.55 eV, and the next band begins 3.95 eV above that.", "The remaining notes are on the crystal's structure and ground state.", "Only estimates put some other structures of this formula higher, so one may still be lower. They rest on stored DFT results in our DFT code's r²SCAN+U, shifted by a fit to the scale of our DFT code's r²SCAN+U+rVV10. Only the shift depends on structures that a learned potential relaxed.", "The electrons with a U may settle in several states, and this is the lowest that a search found in this cell."]}, "run_times": {"this_property": ["Our DFT code, r²SCAN+U+rVV10 single point with density of states (14 atoms, 4×4×4 k-mesh, 648-point k-mesh for the density of states, spin-polarised): 51 s on 16 vCPUs (Intel Xeon)."]}}